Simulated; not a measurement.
{"formula": "Y4MgV3O12", "space_group": "P-1", "property": "lattice thermal conductivity", "of": {"temperature_K": 600}, "method": {"name": "the phonons' Boltzmann equation with three-phonon, four-phonon and isotope scattering but none by spins, and wave-like tunnelling between branches, on forces from r²SCAN+U", "program": "The DFT code, phono3py 4.13 and FourPhonon 1.3, with our own scripts for the force constants", "known_error": "Our test against measurement left out runs that failed such a check."}, "notes": ["The crystal is taken as perfectly ordered, and any mixing of its elements on one kind of site, as in a solid solution, would usually lower the conductivity, and greatly if their masses differ widely.", "The forces are those of the antiferromagnetic state that was calculated, at 0 K. Heat that the spins carry is left out, and so is their scattering of phonons. That scattering would lower the lattice's part, above all where the spins are disordered. In our test at 300 K, MnF₂, MnO and MnTe, and NiO and Fe₂O₃ with a U, came out at 0.7 to 1.4 times their measured conductivities, but Cr₂O₃ at 3.4 times.", "An element's sites are numbered in the order in which the structure lists them.", "Wavevectors q are in the reciprocal axes of the conventional cell.", "The remaining notes are on the crystal's structure and ground state.", "In our tests on oxides, the gap in r²SCAN with a U missed measured ones by 0.5 eV on average, and was about as often too wide as too narrow.", "r²SCAN+U can choose the wrong magnetic order, or give one to a crystal that really has none."], "caution": "Some of these results are doubtful; see the notes after them.", "values": {"conductivity_W_per_m_K": null}, "structure": {"cell": {"a": 5.261, "b": 5.584, "c": 7.62, "alpha": 90.12, "beta": 89.83, "gamma": 91.22}, "sites": [["Y", "2i", 0.0254, 0.5736, 0.7508], ["Y", "2i", 0.4916, 0.0635, 0.7498], ["Mg", "1a", 0, 0, 0], ["V", "1b", 0, 0, 0.5], ["V", "1e", 0.5, 0.5, 0], ["V", "1h", 0.5, 0.5, 0.5], ["O", "2i", 0.1065, 0.0422, 0.2535], ["O", "2i", 0.1916, 0.3038, 0.558], ["O", "2i", 0.2088, 0.3161, 0.9464], ["O", "2i", 0.3145, 0.7988, 0.556], ["O", "2i", 0.3158, 0.7968, 0.943], ["O", "2i", 0.3841, 0.5414, 0.2451]], "relaxed_in": "r²SCAN+U (U = 1 eV on V)", "starting_structure": "a guess, made by putting other elements into another crystal's structure, and relaxing or resizing it with learned potentials"}, "ground_state": {"method": "r²SCAN+U", "program": "dft", "energy_above_hull_meV_per_atom": 1, "magnetic_order": "antiferromagnetic"}, "notes_on_the_results": {"notes": ["Those differ slightly, which adds to the error of any difference between the runs, and can by itself fail a check.", "The conductivity isn't settled, since the fitted force constants miss the cubic forces by 40.6%, where the limit is 25%. That is a failure of the fit, which in a magnet or a metal can come of the electrons changing their state as the atoms move.", "The solution itself came to 3.37 W/(m K), as a mean over directions. That and the figures below may be far off, and count as no values. The force constants were fitted to the forces in 66 randomly displaced supercells, with Born charges found by perturbation theory with PBEsol+U, on the crystal as relaxed in that, with a U of 2.4 eV on V.", "By direction, the solution came to 3.26 W/(m K) along a, 3.41 along b and 3.43 along c, and its principal values are 3.03, 3.40 and 3.68. The lowest lies 40° from a.", "The heat capacity is 3.45 MJ/(m³ K). In displacements as large as classical thermal motion's, the cubic forces are 21% of the harmonic ones. The strongest bonds set that figure, which says little of a loosely held atom. Over all the modes, most of which carry little heat, the phonons' widths are on average 4.0% of their frequencies. Four-phonon collisions make 7% of the scattering of those that carry the heat.", "Half of the heat is carried by phonons below 73 cm⁻¹, and nine tenths below 258, in a spectrum that reaches 683. Half is carried by free paths of over 25 nm, in modes that hold 0.34% of the heat capacity. Half is carried by phonons that are faster than 3.7 km/s, and half by those that live longer than 5.4 ps. These medians follow whichever modes still carry the heat, so more scattering can raise them.", "By frequency, in steps of 50 cm⁻¹ from zero, the shares of the heat are 24, 49, 9, 4, 3, 3, 2 and 2%, with 4% above 400. By branch, counted from the lowest at each wavevector, the first 6 carry 23, 25, 29, 2, 1 and 1%, and the other 54 together 19%.", "These are the 8 modes with the largest shares of the heat on this mesh of 315 wavevectors, each with its number of equivalent wavevectors, its frequency, speed and lifetime, and their joint share: branch 3 at q = (1/9, 0, 0), ×2, 51 cm⁻¹, 7.1 km/s, 17 ps, 5.8%; branch 3 at q = (0, 1/7, 0), ×2, 65 cm⁻¹, 7.2 km/s, 9.2 ps, 4.2%; branch 3 at q = (0, 0, 1/5), ×2, 62 cm⁻¹, 6.7 km/s, 9.2 ps, 3.8%; branch 1 at q = (0, 0, 1/5), ×2, 35 cm⁻¹, 4.0 km/s, 22 ps, 3.2%; branch 2 at q = (0, 1/7, 0), ×2, 38 cm⁻¹, 4.5 km/s, 15 ps, 2.7%; branch 3 at q = (1/9, 0, 1/5), ×2, 78 cm⁻¹, 6.5 km/s, 8.1 ps, 2.5%; branch 2 at q = (0, 0, 1/5), ×2, 38 cm⁻¹, 4.3 km/s, 13 ps, 2.2%; branch 1 at q = (1/9, 0, 0), ×2, 26 cm⁻¹, 3.8 km/s, 21 ps, 2.0%. The modes nearest Γ also stand for the longer waves that the mesh misses, so their shares, and those of the lowest frequencies, depend on the mesh.", "It would be 6% higher without four-phonon scattering, the same with one isotope of each element, and the same by relaxation times, which treat every collision as resisting the flow. Tunnelling between modes gives 22% of it, or 0.76 W/(m K), which is left out of the shares of the heat above. Our own correction for the longest sound waves, which phono3py's mesh samples poorly, gives 15% of the conductivity. In grains of 100 nm, whose walls scatter every phonon, it is 2.72 W/(m K), or 81% as much. That includes 0.76 W/(m K) of tunnelling, which was calculated again with the walls' scattering added to the modes' widths. Of the heat in those grains, tunnelling aside, half is carried below 79 cm⁻¹ and nine tenths below 304, and the lowest three branches carry 70%. With tunnelling, the conductivity within such a grain is 2.59 W/(m K) along a, 2.80 along b and 2.76 along c. Tunnelling isn't calculated again for the mean values without four-phonon scattering and with one isotope of each element, but is held at 0.76 W/(m K).", "By the fitted force constants, the lowest optical mode at Γ is 108 cm⁻¹, with 71% of its kinetic energy on Y (37% on Y1 and 34% on Y2) and 19% on O; and the lowest mode of the waves that double the cell, at q = (0, 0, 1/2), is 81 cm⁻¹, moving the atoms mostly along a, with 58% of its kinetic energy on Y (34% on Y1 and 25% on Y2), 24% on O and 13% on V (13% on V2). A mode can be low because its atoms are heavy, so these shares needn't show which atom is held most loosely.", "A separate calculation of its harmonic spectrum, by frozen waves, found no imaginary mode at its own wavevectors."]}, "run_times": {"this_property": ["Drawing of randomly displaced supercells: 5 s on 4 vCPUs (AMD EPYC).", "r²SCAN+U single point, 64 runs (spin-polarised): from 73 s (120 atoms, 6 k-points) to 38 min (200 atoms, 9 k-points) on 16 vCPUs, summing to 11 h.", "r²SCAN+U single point, 8 runs (spin-polarised): from 23 min (120 atoms, 2×2×2 k-mesh) to 2.2 h (200 atoms, 6 k-points) on 16 vCPUs, summing to 7.6 h.", "r²SCAN+U single point, 2 runs (spin-polarised): 22 min (160 atoms, 2×2×2 k-mesh) and 2.2 h (200 atoms, 3 k-points) on 32 vCPUs (Intel Xeon).", "r²SCAN+U single point, with its SCF unconverged (200 atoms, 3 k-points, spin-polarised): 2.6 h on 16 vCPUs (Intel Xeon).", "PBEsol+U single point, 4 runs (40 atoms, spin-polarised): from 11 s (3×3×3 k-mesh) to 77 s (128 k-points) on 16 vCPUs (AMD EPYC), summing to 2.6 min.", "PBEsol+U search for the lowest filling of the orbitals (40 atoms, 8 k-points, spin-polarised, light settings): 4.2 min on 4 vCPUs (Intel Xeon).", "PBEsol+U relaxation (40 atoms, 48 k-points, spin-polarised, 8 steps): 64 s on 16 vCPUs (AMD EPYC).", "PBEsol+U single point with band energies, 2 runs (40 atoms, 90 k-points, spin-polarised): 56 s (bands at 51 k-points) and 1.9 min (bands at 176 k-points) on 16 vCPUs (AMD EPYC).", "PBEsol+U DFPT permittivity and Born charges with their ground state (40 atoms, 48 k-points, further k-points of its own for the field's response, spin-polarised): 6.7 min on 16 vCPUs (AMD EPYC).", "phono3py and FourPhonon, phonon Boltzmann transport with three-phonon scattering and randomly sampled four-phonon processes, after a fit of force constants to given forces (20 atoms, 315 three-phonon q-points): 14 min on 16 vCPUs (AMD EPYC).", "Together these used 422 vCPU-hours."]}}